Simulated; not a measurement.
{"material": "amorphous SiO₂/largely crystalline HfO₂ with an oxide layer of 50% Ce and 50% Dy", "family": "dipole layers between amorphous silica and largely crystalline hafnia", "design": {"dopant": "Ce", "codopant": "Dy", "share": 50}, "added_cations_1e14_per_cm2": {"Ce": 3.63, "Dy": 3.63}, "method": "Learned potentials made this structure. NEP89 quenched the two films, and PET-MAD relaxed them, and then, with every mass set to 25 u, melted the middle of the stack at 5000 K, held it at 3200 K for 4.5 ps, cooled it to 1400 K in 9 ps and then to 100 K, and relaxed it. r²SCAN in our DFT code at 500 eV (PAW, Γ point, dipole correction) then relaxed it for up to 12 steps, towards 0.12 eV/Å. Atoms tagged 0 stayed where the potentials put them, and those tagged 2 moved as one body. The undoped stacks' and crystalline oxides' values were calculated beforehand in our DFT code, with the same PAW files. A threshold shift is the vacuum step of a blank, which is the same stack with a layer of HfO₂, less this stack's. The learned potential is poor for open 4f shells, so it melted Y in place of Dy, and only the DFT relaxation tells the two apart. There Dy is trivalent, with its 4f electrons held in the core, so their levels are left out of the gap.", "check_against_measurements": "This method missed its check: for six elements, differences between mean shifts were 0.32 V off, where 0.25 was allowed and predicting no change gives 0.44. That supports a large change's direction, and not its size. The other quantities are unchecked. No measured shift was compared for Ce. Measured with Dy alone, in other stacks: about −0.25 V from a 1 nm cap, of which an unknown share reached the interface (Van Elshocht et al., Journal of Vacuum Science and Technology B 27, 209, 2009).", "limits": "There is no silicon channel, gate metal or fixed charge, and the layer was put at the interface by hand. The potentials have no explicit long-range electrostatics. PET-MAD's energies favour large dipoles more than r²SCAN's do, so it probably exaggerates differences between layers. The slab's free faces can set its gap. The melt's height is fixed by an assumed volume for each oxide, which the added thickness mostly repeats.", "note": "This is one small glass. Its step scatters from glass to glass by 0.6 to 1.2 V, depending on the layer, so only the mean of many is a prediction. A state's shares are as our DFT code divides it among the atoms, and another division would give other shares.", "caution": "Some of these results are doubtful; see the notes after them.", "zero_of_the_shifts": "The blank only adds HfO₂ to HfO₂, which should shift nothing, yet its vacuum step lies 0.26 ± 0.05 V from that of the stack with no layer, for an unknown cause. So the zero of these shifts is unsure by about that much, and those from the blank were mostly more negative than the measured ones.", "threshold_shift_of_all_cells_V": {"mean": -0.493, "standard_error": 0.064, "cells": 121, "mean_from_the_stack_with_no_layer": -0.224}, "r2SCAN": {"vacuum_step_hafnia_less_silica_eV": -1.383, "slab_gap_eV": 1.613, "highest_filled_state_shares": {"Si": 0.0, "O": 0.93, "Hf": 0.04, "Dy": 0.0, "Ce": 0.03}, "lowest_empty_state_shares": {"Si": 0.0, "O": 0.03, "Hf": 0.0, "Dy": 0.0, "Ce": 0.97}, "threshold_shift_V": -0.222, "largest_force_left_eV_per_angstrom": 0.405, "dopants": {"Ce": {"effective_coordination_number": 5.26, "oxygen_bond_angstrom": 2.259, "share_of_its_oxygens_on_Si": 0.39, "share_of_its_oxygens_on_Hf": 0.87}, "Dy": {"effective_coordination_number": 4.7, "oxygen_bond_angstrom": 2.231, "share_of_its_oxygens_on_Si": 0.59, "share_of_its_oxygens_on_Hf": 0.47}}, "Si_O_Si_bridges": 39, "oxygens_on_one_Si": 19, "O_O_bonds": 0}, "structure_from_the_learned_potentials": {"cell_angstrom": [10.5, 10.5, 29.0], "elements": "Si Si O O Si O O Si O Si Si Si O O O O Si Si O O O O Si O O O O O Si O Si O O O O O Si O Si O Si O O O O O O O O O Si O Si Si Si Si O Si O O O O O Si Si O O O O O O Si O Hf O Hf O O O O O O O O O Hf O Hf Hf O O O O O O Hf Hf O Hf Hf O O O O O O Hf Hf O Hf Hf Hf O O Hf O Hf O O Hf O Hf O O Hf Hf O Hf O O O O O O Hf O O O O Hf O Hf O O O Dy O Ce O Dy O O Ce Dy O Ce O O O O Dy O O Ce O O", "tags": "0110000100011010001011010101101001010110101110000001011100011110110101012221211111212112122112121111211222211121222122222222121122211122112211111111111111111111111111", "positions_angstrom": [[4.136, 7.156, 6.203], [8.888, 6.299, 11.855], [10.047, 7.431, 20.174], [8.192, 3.64, 8.521], [0.783, 10.255, 5.855], [3.46, 0.611, 8.887], [5.888, 6.121, 8.421], [4.076, 6.336, 11.506], [10.328, 5.417, 7.799], [1.398, 2.364, 6.348], [1.23, 7.497, 5.774], [0.376, 4.916, 17.093], [2.981, 8.602, 13.368], [1.045, 3.868, 5.924], [2.06, 3.697, 9.34], [9.166, 0.664, 8.72], [3.33, 0.616, 7.279], [4.938, 7.411, 8.818], [9.068, 1.992, 13.736], [4.761, 0.127, 6.74], [0.007, 6.075, 11.883], [6.578, 1.902, 13.216], [5.347, 4.935, 7.399], [4.309, 7.546, 15.287], [4.253, 4.158, 8.308], [4.245, 4.852, 10.868], [7.31, 9.97, 6.956], [1.394, 6.414, 9.676], [1.974, 9.497, 12.407], [4.71, 5.647, 6.083], [8.622, 3.776, 10.09], [0.608, 2.029, 7.729], [0.932, 1.259, 5.219], [2.994, 10.49, 11.564], [3.703, 7.352, 7.761], [2.541, 6.366, 12.029], [5.804, 9.42, 7.024], [3.831, 2.386, 10.593], [8.061, 1.699, 12.496], [8.168, 1.87, 6.574], [0.839, 2.616, 9.259], [9.794, 10.191, 6.451], [8.504, 2.238, 18.099], [8.657, 7.914, 11.856], [4.942, 6.819, 12.806], [0.265, 6.257, 5.33], [1.03, 7.616, 7.403], [5.348, 8.243, 5.956], [2.071, 10.156, 6.873], [5.714, 8.797, 8.528], [7.937, 3.423, 6.947], [1.317, 1.337, 10.179], [8.584, 0.428, 7.198], [2.923, 1.049, 10.34], [3.622, 3.795, 9.764], [1.229, 6.838, 11.209], [6.418, 3.913, 6.771], [10.377, 4.962, 6.237], [2.784, 7.264, 5.346], [4.406, 7.403, 10.335], [0.76, 10.116, 13.208], [10.177, 3.361, 10.041], [8.284, 5.646, 13.242], [0.256, 6.779, 8.568], [4.571, 8.148, 13.798], [1.204, 8.496, 11.296], [2.973, 2.084, 6.65], [9.659, 7.73, 9.225], [0.846, 8.879, 5.003], [8.376, 5.308, 10.627], [8.918, 4.305, 5.992], [8.669, 8.869, 16.785], [3.562, 0.356, 23.932], [10.182, 7.354, 22.469], [6.048, 2.104, 22.169], [6.676, 3.414, 17.816], [6.046, 5.604, 22.176], [2.401, 3.778, 19.754], [2.661, 5.034, 15.2], [9.938, 3.674, 20.438], [5.446, 9.459, 13.751], [9.962, 4.959, 18.4], [0.796, 9.102, 22.177], [1.316, 6.242, 17.2], [0.794, 5.605, 22.182], [3.502, 5.578, 19.825], [7.874, 8.184, 15.361], [2.269, 2.105, 23.561], [5.926, 10.432, 18.383], [8.81, 3.853, 23.938], [8.771, 2.11, 21.973], [7.306, 3.174, 15.88], [9.925, 0.765, 20.286], [3.524, 2.111, 21.977], [2.193, 7.142, 19.624], [10.181, 3.854, 22.466], [8.107, 1.837, 20.048], [7.424, 3.778, 19.916], [8.815, 6.386, 15.147], [4.048, 2.32, 19.731], [6.046, 9.103, 22.174], [4.641, 7.295, 20.393], [7.303, 10.454, 19.964], [3.522, 9.102, 21.98], [3.56, 3.854, 23.935], [8.768, 5.603, 21.981], [2.268, 5.603, 23.566], [3.439, 8.86, 19.872], [6.016, 1.899, 19.122], [8.5, 5.422, 19.739], [2.268, 9.102, 23.564], [8.476, 8.796, 19.856], [8.81, 0.357, 23.928], [8.809, 7.354, 23.939], [7.517, 9.102, 23.562], [7.453, 7.155, 19.841], [10.185, 0.354, 22.46], [6.369, 3.853, 23.987], [3.519, 5.603, 21.979], [7.519, 2.105, 23.558], [3.559, 7.353, 23.934], [4.934, 0.355, 22.463], [6.371, 0.356, 23.987], [1.119, 3.852, 23.993], [0.668, 7.861, 18.374], [7.517, 5.603, 23.564], [6.721, 5.755, 15.379], [2.001, 0.128, 17.112], [1.122, 0.355, 23.987], [1.119, 7.356, 23.997], [6.369, 7.354, 23.99], [9.078, 10.192, 15.845], [1.77, 9.535, 18.924], [10.362, 7.414, 14.336], [4.931, 3.854, 22.462], [8.771, 9.1, 21.979], [4.83, 4.052, 20.398], [2.684, 1.455, 18.549], [0.797, 2.106, 22.174], [4.932, 7.352, 22.463], [4.485, 0.242, 20.234], [3.242, 3.324, 16.19], [4.5, 9.036, 18.14], [9.606, 9.302, 18.236], [3.092, 1.278, 15.776], [9.242, 9.342, 13.718], [4.684, 3.202, 14.735], [0.678, 2.486, 19.174], [0.428, 1.197, 17.173], [5.178, 0.915, 14.704], [9.433, 7.353, 16.985], [4.286, 5.984, 17.988], [6.493, 4.128, 14.099], [9.407, 9.599, 10.231], [7.165, 5.344, 17.972], [5.8, 7.004, 17.173], [7.981, 2.793, 11.238], [6.013, 0.751, 16.631], [9.958, 4.8, 15.766], [4.568, 3.336, 17.662], [9.19, 1.886, 15.942], [7.257, 8.931, 17.754], [1.365, 3.624, 17.124], [1.981, 6.97, 15.151], [8.428, 0.197, 11.955], [1.559, 8.725, 16.492]]}, "structure_after_r2SCAN": {"cell_angstrom": [10.5, 10.5, 29.0], "elements": "Si Si O O Si O O Si O Si Si Si O O O O Si Si O O O O Si O O O O O Si O Si O O O O O Si O Si O Si O O O O O O O O O Si O Si Si Si Si O Si O O O O O Si Si O O O O O O Si O Hf O Hf O O O O O O O O O Hf O Hf Hf O O O O O O Hf Hf O Hf Hf O O O O O O Hf Hf O Hf Hf Hf O O Hf O Hf O O Hf O Hf O O Hf Hf O Hf O O O O O O Hf O O O O Hf O Hf O O O Dy O Ce O Dy O O Ce Dy O Ce O O O O Dy O O Ce O O", "tags": "0110000100011010001011010101101001010110101110000001011100011110110101012221211111212112122112121111211222211121222122222222121122211122112211111111111111111111111111", "positions_angstrom": [[4.136, 7.156, 6.203], [8.867, 6.322, 11.852], [10.03, 7.64, 19.849], [8.192, 3.64, 8.521], [0.783, 10.255, 5.855], [3.46, 0.611, 8.887], [5.888, 6.121, 8.421], [4.021, 6.35, 11.463], [10.328, 5.417, 7.799], [1.398, 2.364, 6.348], [1.23, 7.497, 5.774], [0.553, 5.064, 16.819], [2.927, 8.643, 13.22], [1.045, 3.868, 5.924], [2.053, 3.693, 9.318], [9.166, 0.664, 8.72], [3.33, 0.616, 7.279], [4.938, 7.411, 8.818], [9.116, 2.004, 13.508], [4.761, 0.127, 6.74], [-0.002, 6.158, 11.893], [6.58, 1.864, 13.065], [5.347, 4.935, 7.399], [4.166, 7.655, 15.163], [4.253, 4.158, 8.308], [4.231, 4.862, 10.86], [7.31, 9.97, 6.956], [1.399, 6.333, 9.634], [1.926, 9.515, 12.259], [4.71, 5.647, 6.083], [8.625, 3.804, 10.065], [0.608, 2.029, 7.729], [0.932, 1.259, 5.219], [2.977, 10.547, 11.548], [3.703, 7.352, 7.761], [2.492, 6.374, 11.991], [5.804, 9.42, 7.024], [3.828, 2.409, 10.583], [8.05, 1.692, 12.347], [8.168, 1.87, 6.574], [0.824, 2.626, 9.252], [9.794, 10.191, 6.451], [8.48, 2.575, 17.748], [8.578, 7.913, 11.767], [4.89, 6.836, 12.743], [0.265, 6.257, 5.33], [1.03, 7.616, 7.403], [5.348, 8.243, 5.956], [2.071, 10.156, 6.873], [5.714, 8.797, 8.528], [7.937, 3.423, 6.947], [1.303, 1.34, 10.158], [8.584, 0.428, 7.198], [2.916, 1.086, 10.315], [3.608, 3.807, 9.749], [1.211, 6.842, 11.127], [6.418, 3.913, 6.771], [10.377, 4.962, 6.237], [2.784, 7.264, 5.346], [4.349, 7.422, 10.308], [0.61, 10.018, 12.982], [10.174, 3.367, 10.058], [8.232, 5.668, 13.221], [0.256, 6.779, 8.568], [4.497, 8.186, 13.679], [1.264, 8.501, 11.101], [2.973, 2.084, 6.65], [9.682, 7.72, 9.249], [0.846, 8.879, 5.003], [8.391, 5.324, 10.621], [8.918, 4.305, 5.992], [8.617, 8.929, 16.623], [3.553, 0.609, 23.57], [10.173, 7.606, 22.106], [6.039, 2.357, 21.806], [6.69, 3.797, 17.398], [6.037, 5.856, 21.813], [2.402, 4.008, 19.408], [2.594, 5.152, 14.821], [9.787, 3.883, 20.086], [5.445, 9.444, 13.608], [10.182, 5.156, 18.142], [0.788, 9.355, 21.814], [1.461, 6.417, 16.904], [0.786, 5.857, 21.819], [3.51, 5.804, 19.502], [7.596, 8.067, 15.438], [2.26, 2.358, 23.198], [5.97, 10.727, 18.074], [8.802, 4.106, 23.575], [8.762, 2.362, 21.61], [7.361, 3.484, 15.477], [9.944, 1.099, 19.881], [3.515, 2.364, 21.614], [2.228, 7.374, 19.269], [10.173, 4.107, 22.103], [8.055, 2.24, 19.695], [7.344, 4.209, 19.401], [8.528, 6.226, 15.283], [4.029, 2.567, 19.338], [6.038, 9.356, 21.811], [4.643, 7.566, 20.029], [7.356, 10.793, 19.624], [3.514, 9.355, 21.617], [3.551, 4.106, 23.572], [8.76, 5.856, 21.618], [2.259, 5.855, 23.203], [3.459, 9.122, 19.508], [6.033, 2.218, 18.717], [8.621, 5.725, 19.35], [2.259, 9.355, 23.201], [8.436, 9.033, 19.549], [8.802, 0.609, 23.565], [8.8, 7.606, 23.576], [7.508, 9.355, 23.199], [7.464, 7.353, 19.497], [10.176, 0.607, 22.098], [6.36, 4.105, 23.624], [3.51, 5.856, 21.616], [7.51, 2.358, 23.195], [3.55, 7.606, 23.571], [4.926, 0.607, 22.1], [6.363, 0.608, 23.624], [1.11, 4.105, 23.63], [0.694, 8.048, 18.05], [7.508, 5.855, 23.201], [6.354, 5.808, 15.042], [1.923, 0.295, 16.773], [1.113, 0.608, 23.624], [1.11, 7.609, 23.634], [6.36, 7.607, 23.627], [8.918, 10.143, 15.55], [1.759, 9.745, 18.587], [10.055, 7.433, 14.28], [4.922, 4.106, 22.099], [8.762, 9.353, 21.616], [4.823, 4.272, 20.043], [2.628, 1.639, 18.227], [0.788, 2.358, 21.811], [4.923, 7.604, 22.1], [4.523, 0.507, 19.865], [3.233, 3.448, 15.767], [4.514, 9.34, 17.766], [9.606, 9.504, 17.956], [3.118, 1.361, 15.479], [9.084, 9.271, 13.535], [4.615, 3.228, 14.274], [0.642, 2.681, 18.834], [0.357, 1.386, 16.756], [5.141, 0.952, 14.449], [9.469, 7.48, 16.825], [4.545, 6.053, 17.765], [6.36, 4.227, 13.676], [9.505, 9.639, 10.2], [7.551, 5.672, 17.272], [5.736, 7.337, 16.784], [7.897, 2.827, 11.143], [6.27, 0.934, 16.262], [10.148, 4.98, 15.497], [4.587, 3.512, 17.191], [8.97, 1.828, 15.683], [7.245, 9.143, 17.607], [1.501, 3.76, 16.851], [1.683, 7.042, 14.772], [8.369, 0.192, 11.789], [1.461, 8.905, 16.153]]}, "notes_on_the_results": {"known_limit": "Where our DFT code holds a lanthanide's 4f shell in the core, it uses pslibrary's PAW files with an added f projector. That projector was set by agreement with VASP, so a repeat in VASP isn't wholly independent. "}, "run_times": ["melt and quench of 2 cells with the learned potential PET-MAD, 64 runs (166 atoms): 2,069 to 6,482 s each on 4 vCPUs (AMD EPYC, Intel Xeon).", "r²SCAN relaxation in our DFT code, 128 runs (166 atoms): 449 to 12,205 s each on 16 vCPUs (AMD EPYC, Intel Xeon).", "HSE06 single point in our DFT code, 3 runs (166 atoms): 586 to 864 s each on 16 vCPUs (AMD EPYC, Intel Xeon)."]}